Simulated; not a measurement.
{"material": "LaTiGe3", "space_group": "P6_3/mmc (194)", "method": "Plane-wave PAW DFT in our DFT code, on a perfect, fully ordered crystal, which may really be disordered, or stable only at another pressure or temperature. The main method, r²SCAN, relaxed it at 0 K within its space group, and searched its primitive cell for a lower electronic or magnetic state. Its Fermi surface is in r²SCAN, PBEsol, LAK (the meta-GGA of Lebeda, Aschebrock and Kümmel), HSE06 and r²SCAN with spin–orbit coupling, all from that structure and any moments, with no further search. Spin–orbit coupling is left out unless it's named. The interpolated bands were cut into sheets at a row of energies, for a thermal mean at 295 K, and Chambers's formula was summed over the electrons' semiclassical orbits on them, without magnetic breakdown. Except in any section on phonons, the scattering isn't calculated. Every state is assumed to have either the same mean free path λ or the same relaxation time, whose size then cancels from the weak-field Hall coefficient. In r²SCAN, PBEsol, LAK, HSE06 and r²SCAN with spin–orbit coupling the sheets are the program's coarser ones, since the run with the usual ones failed. The Hall tensors for assumed scattering in r²SCAN, PBEsol, LAK, HSE06 and r²SCAN with spin–orbit coupling, at 295 K, and any bands' parts of them, come instead from further runs, in which our own code summed the weak-field limit of Chambers's formula over the sheets' triangles, with no orbits. Those sheets were cut at the usual accuracy.", "definitions": "The Hall tensor R is that of E = (R B) × J, and is negative for electrons. Its mean is a third of its trace. The Hall density is 1/|eR|, from that mean, and counts the carriers only for a single round pocket. ρλ is the resistivity times an equal path, and its mean is that of the mean conductivity. The Hall mobility is the size of the mean R over the mean resistivity, so in an anisotropic metal it mixes directions. It's left out where the anisotropy is extreme, or puts it above the mobility for every choice of axes. The ballistic conductance is per area of the named plane. x lies along a, y in the plane of a and b, and z at right angles to both.", "tests": "Our tests, as shares of a Hall tensor's largest component (or of 0.5e-10 m³/C, if that is more), for assumed scattering: in the main method, finer meshes and sheets moved about 4,000 metals' tensors at 0 K by a median 0.3%, about one in 100 by over 10%, and the worst by 56%. Our own sum over the triangles stands in for the orbits where the usual sheets failed, where ρλ differs over tenfold between directions, or where the tensors at 0 and 295 K lie very far apart. In PBEsol, VASP with BoltzTraP2 repeated 131 cells of up to 8 atoms within a median 2.5% for equal paths and 5% for equal times, though a tenth were over about 20% off, and the worst 73%. The finer settings moved the mean transverse magnetoresistance at 100 T nm by a median 0.3% of itself and up to 20%, where it's over 0.001%. HSE06's k-mesh is twice as coarse as the others', and neither it nor the phonons' meshes were tested.", "lab_check": "Our Hall coefficients missed their lab check, which was fixed beforehand for equal paths. In 15 nonmagnetic compounds at room temperature, two of them silicides and none an aluminide, the main method's differed from the measured ones by a median 59%, with one sign wrong, and 5 of 14 elements' signs were wrong too. For equal times the compounds' differed by 57%, with no sign wrong. With the phonons' own scattering they differed by 39%, with no sign wrong, in the 14 that gave a value. Most of the measurements are of films or were read off figures, and three doubtful ones were left out. Other studies of three of our worst misses, which we looked for only afterwards, differ from those used by up to tenfold and lie nearer to ours, so these figures may overstate our errors up to twofold.", "doubts": ["Some of these results are doubtful; see the notes after them."], "with_the_phonons'_scattering": "Its phonons weren't calculated, so its stability is unchecked too.", "Hall_coefficient_at_295_K_for_assumed_scattering_1e-10_m3_C": {"r²SCAN": {"equal_mean_free_paths": {"field along a": -3.54, "field along c": -7.48, "mean": -4.85}, "equal_relaxation_times": {"field along a": 0.617, "field along c": -3.14, "mean": -0.635}}, "PBEsol": {"equal_mean_free_paths": {"field along a": -5.89, "field along c": -5.17, "mean": -5.65}, "equal_relaxation_times": {"field along a": -0.292, "field along c": -0.233, "mean": -0.272}}, "LAK": {"equal_mean_free_paths": {"field along a": -2.92, "field along c": -7.61, "mean": -4.49}, "equal_relaxation_times": {"field along a": 1.16, "field along c": -2.95, "mean": -0.21}}, "HSE06": {"equal_mean_free_paths": {"field along a": -3.02, "field along c": -8.37, "mean": -4.81}, "equal_relaxation_times": {"field along a": 0.8, "field along c": -5.8, "mean": -1.4}}, "r²SCAN with spin–orbit coupling": {"equal_mean_free_paths": {"field along a": -2.58, "field along c": -8.13, "mean": -4.43}, "equal_relaxation_times": {"field along a": 1.18, "field along c": -4.57, "mean": -0.738}}}, "its_mean_for_equal_paths": {"sign": "All 5 methods with a value have it negative, though they share that assumption.", "range_across_methods_1e-10_m3_C": 1.22, "as_percent_of_their_mean_size": 25.0}, "from_that_mean": {"r²SCAN": {"sign": "as of electrons", "Hall_density_1e22_per_cm3": 1.29, "Hall_density_per_atom": 0.263, "Hall_mobility_for_each_nm_of_path_cm2_V_s": 1.48}, "PBEsol": {"sign": "as of electrons", "Hall_density_1e22_per_cm3": 1.1, "Hall_density_per_atom": 0.226, "Hall_mobility_for_each_nm_of_path_cm2_V_s": 1.62}, "LAK": {"sign": "as of electrons", "Hall_density_1e22_per_cm3": 1.39, "Hall_density_per_atom": 0.284, "Hall_mobility_for_each_nm_of_path_cm2_V_s": 1.38}, "HSE06": {"sign": "as of electrons", "Hall_density_1e22_per_cm3": 1.3, "Hall_density_per_atom": 0.265, "Hall_mobility_for_each_nm_of_path_cm2_V_s": 1.55}, "r²SCAN with spin–orbit coupling": {"sign": "as of electrons", "Hall_density_1e22_per_cm3": 1.41, "Hall_density_per_atom": 0.288, "Hall_mobility_for_each_nm_of_path_cm2_V_s": 1.32}}, "by_band_in_r²SCAN_for_equal_paths": {"about": "The bands near the Fermi level, upwards in energy, but for those with next to no part. Two that a screw axis sticks together on a face of the zone count as one.", "bands": [{"percent_of_the_conductivity": 99.6, "part_of_the_mean_Hall_coefficient_1e-10_m3_C": -3.99}, {"percent_of_the_conductivity": 0.4, "part_of_the_mean_Hall_coefficient_1e-10_m3_C": -0.863}]}, "magnetoresistance": {"about": "The rise of the resistivity in a field, in % and to no finer than 0.001, for equal paths. It depends only on the field times the path. A mean is over fields and currents along x, y and z. These values have no lab check.", "transverse_mean": {"r²SCAN": {"100 T nm": 2.3, "1000 T nm": 42.0}, "PBEsol": {"100 T nm": 1.9, "1000 T nm": 34.0}, "LAK": {"100 T nm": 2.2, "1000 T nm": 43.0}, "HSE06": {"100 T nm": 2.5, "1000 T nm": 49.0}, "r²SCAN with spin–orbit coupling": {"100 T nm": 3.1, "1000 T nm": 57.0}}, "longitudinal_mean": {"r²SCAN": {"100 T nm": 1.4, "1000 T nm": 20.0}, "PBEsol": {"100 T nm": 0.77, "1000 T nm": 13.0}, "LAK": {"100 T nm": 1.4, "1000 T nm": 20.0}, "HSE06": {"100 T nm": 1.6, "1000 T nm": 25.0}, "r²SCAN with spin–orbit coupling": {"100 T nm": 1.4, "1000 T nm": 20.0}}, "in_r²SCAN_at_100_T_nm": {"field along x": {"current along x": 1.9, "current along y": 3.8, "current along z": 1.2}, "field along y": {"current along x": 3.8, "current along y": 1.9, "current along z": 1.2}, "field along z": {"current along x": 2.0, "current along y": 2.0, "current along z": 0.38}}}, "Fermi_surface": {"r²SCAN": {"rho_lambda_1e-16_ohm_m2": {"along a": 33.6, "along c": 31.5, "mean": 32.9}, "mean_speed_1e5_m_s": 5.28, "ballistic_conductance_1e15_S_m2": {"(0001)": 0.242, "(10-10)": 0.227, "(11-20)": 0.229, "(10-11)": 0.225}}, "PBEsol": {"rho_lambda_1e-16_ohm_m2": {"along a": 36.4, "along c": 32.1, "mean": 34.9}, "mean_speed_1e5_m_s": 4.99, "ballistic_conductance_1e15_S_m2": {"(0001)": 0.235, "(10-10)": 0.211, "(11-20)": 0.214, "(10-11)": 0.213}}, "LAK": {"rho_lambda_1e-16_ohm_m2": {"along a": 33.0, "along c": 31.6, "mean": 32.5}, "mean_speed_1e5_m_s": 5.4, "ballistic_conductance_1e15_S_m2": {"(0001)": 0.243, "(10-10)": 0.23, "(11-20)": 0.233, "(10-11)": 0.227}}, "HSE06": {"rho_lambda_1e-16_ohm_m2": {"along a": 31.5, "along c": 29.8, "mean": 30.9}, "mean_speed_1e5_m_s": 6.16, "ballistic_conductance_1e15_S_m2": {"(0001)": 0.257, "(10-10)": 0.242, "(11-20)": 0.243, "(10-11)": 0.239}}, "r²SCAN with spin–orbit coupling": {"rho_lambda_1e-16_ohm_m2": {"along a": 34.7, "along c": 31.9, "mean": 33.7}, "mean_speed_1e5_m_s": 5.17, "ballistic_conductance_1e15_S_m2": {"(0001)": 0.238, "(10-10)": 0.22, "(11-20)": 0.223, "(10-11)": 0.22}}}, "at_0_K": {"Hall_coefficient_1e-10_m3_C": {"r²SCAN": {"equal_mean_free_paths": {"field along a": -1.43, "field along c": -6.71, "mean": -3.19}, "equal_relaxation_times": {"field along a": 2.23, "field along c": -2.99, "mean": 0.49}}}, "largest_change_of_a_component_with_finer_meshes_and_sheets_in_r²SCAN": {"equal_mean_free_paths": {"1e-10_m3_C": 0.22, "percent_of_the_largest_component": 3.3}, "equal_relaxation_times": {"1e-10_m3_C": 0.065, "percent_of_the_largest_component": 2.2}}}, "copper_calculated_likewise": {"Hall_coefficient_at_295_K_1e-10_m3_C": {"with_the_phonons'_scattering": {"r²SCAN": -0.399, "PBEsol": -0.389, "RPBE": -0.477}, "equal_mean_free_paths": {"r²SCAN": -0.357, "PBEsol": -0.358, "LAK": -0.35, "HSE06": -0.375}, "equal_relaxation_times": {"r²SCAN": -0.452, "PBEsol": -0.453, "LAK": -0.444, "HSE06": -0.472}}, "transverse_magnetoresistance_at_100_T_nm_percent": {"r²SCAN": 0.027, "PBEsol": 0.027, "LAK": 0.027, "HSE06": 0.028}}, "structure_in_r²SCAN": {"conventional_cell": {"lengths_A": [6.298, 6.298, 5.9483], "angles_deg": [90.0, 90.0, 120.0]}, "primitive_vectors_A": [[6.298, 0.0, 0.0], [-3.149, 5.4542, 0.0], [0.0, 0.0, 5.9483]], "fractional_sites": [["La", 0.3333, 0.6667, 0.25], ["La", 0.6667, 0.3333, 0.75], ["Ti", 0.0, 0.0, 0.0], ["Ti", 0.0, 0.0, 0.5], ["Ge", 0.8024, 0.6047, 0.25], ["Ge", 0.3953, 0.1976, 0.25], ["Ge", 0.8024, 0.1976, 0.25], ["Ge", 0.1976, 0.3953, 0.75], ["Ge", 0.6047, 0.8024, 0.75], ["Ge", 0.1976, 0.8024, 0.75]]}, "notes_on_the_results": {"doubts": ["In HSE06 the program warned of a possible lower state, with a gap or unpaired spins, though true metals can get that warning too. None was searched for.", "For a field along at least one axis, the Hall coefficient's sign depends on the scattering."]}, "run_times": ["r²SCAN relaxation of the crystal, with a search for lower electronic states, in our DFT code (10 atoms): 157 s on 32 vCPUs (Intel Xeon).", "r²SCAN Fermi sheets at 295 K, with their orbits in a magnetic field, in our DFT code, in which at least one calculation stopped for want of memory: 57 s on 16 vCPUs (AMD EPYC).", "r²SCAN Fermi sheets at 295 K, with their orbits in a magnetic field, in our DFT code (10 atoms): 119 s on 16 vCPUs (Intel Xeon).", "r²SCAN Fermi sheets at 0 K, with their orbits in a magnetic field, in our DFT code, 2 runs (10 atoms): 40 to 63 s each on 16 vCPUs (AMD EPYC).", "PBEsol Fermi sheets at 295 K, with their orbits in a magnetic field, in our DFT code, in which at least one calculation stopped for want of memory: 79 s on 16 vCPUs (Intel Xeon).", "PBEsol Fermi sheets at 295 K, with their orbits in a magnetic field, in our DFT code (10 atoms): 29 s on 16 vCPUs (AMD EPYC).", "LAK Fermi sheets at 295 K, with their orbits in a magnetic field, in our DFT code, in which at least one calculation stopped for want of memory: 99 s on 16 vCPUs (AMD EPYC 9755).", "LAK Fermi sheets at 295 K, with their orbits in a magnetic field, in our DFT code (10 atoms): 100 s on 16 vCPUs (AMD EPYC).", "HSE06 Fermi sheets at 295 K, with their orbits in a magnetic field, in our DFT code, in which at least one calculation stopped for want of memory: 107 s on 16 vCPUs (Intel Xeon).", "HSE06 Fermi sheets at 295 K, with their orbits in a magnetic field, in our DFT code (10 atoms): 84 s on 16 vCPUs (AMD EPYC).", "r²SCAN with spin–orbit coupling Fermi sheets at 295 K, with their orbits in a magnetic field, in our DFT code, in which at least one calculation stopped for want of memory: 571 s on 16 vCPUs (Intel Xeon).", "r²SCAN with spin–orbit coupling Fermi sheets at 295 K, with their orbits in a magnetic field, in our DFT code (10 atoms): 103 s on 16 vCPUs (AMD EPYC 9755).", "r²SCAN Fermi sheets at 295 K, for the sum over their triangles, in our DFT code (10 atoms): 370 s on 16 vCPUs (AMD EPYC).", "PBEsol Fermi sheets at 295 K, for the sum over their triangles, in our DFT code, 2 runs (10 atoms): 20 to 320 s each on 16 vCPUs (AMD EPYC, Intel Xeon).", "LAK Fermi sheets at 295 K, for the sum over their triangles, in our DFT code, 2 runs (10 atoms): 56 to 1,364 s each on 16 vCPUs (AMD EPYC, Intel Xeon).", "HSE06 Fermi sheets at 295 K, for the sum over their triangles, in our DFT code, 2 runs (10 atoms): 58 to 575 s each on 16 vCPUs (AMD EPYC).", "r²SCAN with spin–orbit coupling Fermi sheets at 295 K, for the sum over their triangles, in our DFT code, 2 runs (10 atoms): 84 to 659 s each on 16 vCPUs (AMD EPYC)."]}